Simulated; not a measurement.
{"formula": "KHgMnBr5", "space_group": "C2/c", "property": "Bader charges", "method": {"name": "r²SCAN+U+rVV10 (U = 1.7 eV on Mn), with Bader's analysis of the density", "program": "our DFT code", "known_error": "In our tests on over 100 crystals, our DFT code's and VASP's mean charges of an element differed by 0.01 e in the median, and by about 0.3 e at most, in perchlorates, where our DFT code's match a calculation with all the electrons."}, "notes": ["Sites are numbered by element in the order of the structure's list, and are given only where an element's atoms differ by 0.05 e or more.", "A Bader charge is not an oxidation state: in a salt it's usually smaller, and in an alloy it also counts how the atoms share the space.", "Our own script averages the atoms' charges, and gives any maximum of the density on a bond between two like atoms of a non-metal or metalloid to those atoms.", "The values leave out spin–orbit coupling.", "The remaining notes are on the crystal's structure and ground state.", "In our tests on five chlorides and bromides, the gap in r²SCAN with a U was up to 1.5 eV too narrow.", "r²SCAN+U+rVV10 can choose the wrong magnetic order, or give one to a crystal that really has none."], "structure": {"cell": {"a": 9.24, "b": 12.504, "c": 9.556, "beta": 111.1}, "sites": [["K", "4e", 0, 0.3576, 0.25], ["Hg", "4a", 0, 0, 0], ["Mn", "4e", 0, 0.6826, 0.25], ["Br", "4e", 0, 0.0907, 0.25], ["Br", "8f", 0.1338, 0.2045, 0.618], ["Br", "8f", 0.1786, 0.4318, 0.9573]], "relaxed_in": "r²SCAN+U+rVV10 (U = 1.7 eV on Mn)", "starting_structure": "a calculated one from the Alexandria database"}, "values": {"mean_charges_e": {"K": 0.87, "Hg": 0.79, "Mn": 1.31, "Br": -0.59}, "charges_of_unlike_sites_e": {"Br1": -0.39, "Br2": -0.63, "Br3": -0.66}, "mean_basin_volumes_Å3": {"K": 22.7, "Hg": 21.8, "Mn": 15.1, "Br": 39.5}}, "ground_state": {"method": "r²SCAN+U+rVV10", "program": "our DFT code", "energy_above_hull_meV_per_atom": 62, "magnetic_order": "antiferromagnetic"}, "run_times": {"this_property": ["Our DFT code, r²SCAN+U+rVV10 single point with Bader charges (32 atoms, 48 k-points, spin-polarised): 41 s on 16 vCPUs (AMD EPYC)."]}}